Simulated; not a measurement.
{"step": "Si• + H₂ → Si–H + H", "site": "a dangling bond on Si, backed by two Si and one Ge", "place": "0.6 Å into the Si₀.₇₅Ge₀.₂₅ from interface 1, strained Si₀.₇₅Ge₀.₂₅(110) under nitrided SiO₂", "stack": "nitrided SiO₂ on strained Si₀.₇₅Ge₀.₂₅(110)", "series": ["the step X• + H₂ → X–H + H (X is the site's own atom), at the dangling bonds in a stack of nitrided SiO₂ on strained Si₀.₇₅Ge₀.₂₅(110)"], "model": "The clean cell has 235 atoms and is 10.9 × 11.5 Å in the plane. It repeats 19 Å of Si₀.₇₅Ge₀.₂₅ and 13 Å of amorphous SiO₂, with no vacuum. In the plane the Si₀.₇₅Ge₀.₂₅ has r²SCAN's lattice constant of Si (a = 5.444 Å). The alloy has its share of Ge in each plane, at random, but its atoms that bond to the film's anions are all Si, and so are those that bear H. Its band edges are those of a 16-atom cell, which in r²SCAN lay within 0.06 eV (about 10% of the gap) of the mean of six random 64-atom ones. The film is one small, fully bonded network of about 2.3 g/cm³, which stands in for the glass. It has five N atoms near interface 1 and three near interface 2, but its band edges and permittivity are taken as the pure oxide's. The channel's atoms with one, two and three bonds to O or N number 11, 0 and 0 at interface 1, and 10, 0 and 1 at interface 2. The cell has the bonds of a model of nitrided SiO₂ on Si(110). That is one of 48 networks that were annealed by switching bonds under a model of springs, with four H atoms on chosen sorts of site. The learned potential PET-MAD relaxed the lowest, and r²SCAN chose among eight for a low energy, a clean gap, a small field in the channel and a usual density. The cell was aged until 47 anneals and pushes with PET-MAD proposed nothing that r²SCAN put 0.01 eV lower. r²SCAN then relaxed its atoms and its period. A real interface has many local structures, and this is only one.", "method": "Plane-wave PAW DFT in our DFT code, with waves that fade out about a cutoff of 510 eV and end at 561, the one k-point (¼, ¼, ¼) and 0.01 eV of Gaussian smearing. A model of springs sketched routes for this step, with its possible partners and the sides from which they meet. A learned potential followed those, and proposed 2 routes. The meta-GGA r²SCAN took a single point at each one's top, and relaxed the ends of each, with all atoms free in a fixed lattice. It ran a climbing-image nudged elastic band of five inner images on 1 of them. The screened hybrid HSE06 then relaxed that route's ends and band again. The values in the double range-separated hybrid HISS and the long-range corrected hybrid LC-ωPBE are single points on HSE06's structures. The values in r²SCAN+rVV10 and the GGA RPBE are single points on r²SCAN's structures. The periodic images of each stage's fitted dipole are removed by this study's own model of layered dielectrics. Every functional's start, top and end were solved with a search for lower electronic states. This is one step at one site of one model, and another mechanism can be lower. The energies have no vibrations, tunnelling or temperature.", "known_errors": "Against 10 measured activation energies of H₂'s reaction with dangling bonds and of the H's loss, with zero-point terms, HSE06 was 0.35 eV off on average (16% of their size). That missed our marks, but beat predicting no change between like cases. The others' mean misses were: HISS 0.36 eV (17%), r²SCAN 0.39 eV (18%). At the Si and Ge of a channel, its barriers counted from H₂ in the gas were on average 0.33 eV too low (21%), and its energies to free an H atom 0.48 eV too high (18%). Some of the measured barriers count from H₂ dissolved in the oxide, which could move that first error by 0.1 eV (6%) either way. Those are all in Si, SiGe, SiC or SiO₂, and no other material's, passivant's or step's energy was checked. In 162 cases drawn at random, a wider search from another seed found a top over 0.1 eV lower in r²SCAN for 11, by up to 1.05 eV (65% of its barrier). In 124 cases, VASP's r²SCAN barrier on the same structures differed by 0.01 eV on average (0.9%). A site alone was relaxed once from the clean stack's structure, with no search for lower forms. ", "notes": ["In HSE06 and r²SCAN the H that is given off ends bonded to Si109, and not as a free atom.", "In HSE06 the program warned that an end may lie above its minimum, which would make the barrier from it too low.", "In HSE06 the path passes a well of at least 0.29 eV, so it is more than one step, and only one of its tops was climbed.", "In HSE06 the path dips at least 0.12 eV under its end on that side of the top, so the barrier from that dip is higher."], "conventions": "The reaction energy is the end's less the start's. Each is this route's own local minimum, with the reactants or the products side by side, and their lowest form can lie well under it. Atoms keep their numbers in the clean stack, but for added ones and the site's own H, which follow those, and z runs across the layers. Each near atom is given in one periodic image, so a bond may cross the cell's edge. An IAO charge is an atom's charge in our DFT code's intrinsic atomic orbitals.", "bonds_in_HSE06": {"broken": ["H236–H237"], "formed": ["Si109–H237", "Si112–H236"]}, "barrier_eV": {"HSE06": 0.97, "HISS": 1.03, "LC-ωPBE": 0.98, "r²SCAN": 0.97, "r²SCAN+rVV10": 0.97, "RPBE": 1.0}, "reverse_barrier_eV": {"HSE06": 0.65, "HISS": 0.64, "LC-ωPBE": 0.57, "r²SCAN": 0.69, "r²SCAN+rVV10": 0.67, "RPBE": 0.72}, "reaction_energy_eV": {"HSE06": 0.32, "HISS": 0.38, "LC-ωPBE": 0.41, "r²SCAN": 0.28, "r²SCAN+rVV10": 0.29, "RPBE": 0.29}, "eV over the neutral dangling bond alone and H₂ in the gas": {"start": {"HSE06": 0.29, "HISS": 0.26, "LC-ωPBE": 0.29, "r²SCAN": 0.25, "r²SCAN+rVV10": 0.16, "RPBE": 0.54}, "top": {"HSE06": 1.26, "HISS": 1.29, "LC-ωPBE": 1.27, "r²SCAN": 1.22, "r²SCAN+rVV10": 1.12, "RPBE": 1.54}, "end": {"HSE06": 0.61, "HISS": 0.64, "LC-ωPBE": 0.7, "r²SCAN": 0.54, "r²SCAN+rVV10": 0.45, "RPBE": 0.83}}, "eV over the neutral passivated site alone and a free H atom": {"start": {"HSE06": -0.81, "HISS": -0.78, "LC-ωPBE": -0.67, "r²SCAN": -0.98, "r²SCAN+rVV10": -1.05, "RPBE": -0.78}, "top": {"HSE06": 0.16, "HISS": 0.25, "LC-ωPBE": 0.31, "r²SCAN": -0.01, "r²SCAN+rVV10": -0.08, "RPBE": 0.22}, "end": {"HSE06": -0.49, "HISS": -0.4, "LC-ωPBE": -0.26, "r²SCAN": -0.7, "r²SCAN+rVV10": -0.75, "RPBE": -0.5}}, "reaction_energy_between_the_separated_parts_eV": {"HSE06": 1.1, "HISS": 1.04, "LC-ωPBE": 0.96, "r²SCAN": 1.23, "r²SCAN+rVV10": 1.21, "RPBE": 1.32}, "agreement_of_the_functionals": {"spread_of_the_barrier": "0.06 eV, or 6% of HSE06's barrier", "all_give_the_reaction_energy_one_sign": true}, "paths": {"HSE06": {"distance_along_it_angstrom": [0.0, 0.66, 2.05, 3.06, 3.83, 5.24, 6.34], "uncorrected_energy_eV": [0.0, 0.05, 0.97, 0.37, 0.2, 0.49, 0.32], "lengths_angstrom": {"Si109–H237": [3.22, 3.32, 2.91, 2.71, 3.0, 1.83, 1.58], "Si112–H236": [2.54, 2.35, 1.55, 1.49, 1.49, 1.49, 1.49], "H236–H237": [0.75, 0.75, 1.29, 2.22, 2.33, 2.14, 2.64]}}, "r²SCAN": {"distance_along_it_angstrom": [0.0, 0.81, 1.47, 2.15, 3.02, 3.81, 4.85], "uncorrected_energy_eV": [0.0, 0.07, 0.21, 0.97, 0.51, 0.45, 0.28], "lengths_angstrom": {"Si109–H237": [3.22, 3.36, 3.19, 2.89, 2.46, 1.76, 1.57], "Si112–H236": [2.58, 2.31, 2.1, 1.54, 1.49, 1.49, 1.49], "H236–H237": [0.74, 0.75, 0.76, 1.32, 2.05, 2.16, 2.61]}}}, "hydrogen's_vibrations_in_r²SCAN": {"moving_atoms_with_all_others_held": ["H236", "H237"], "harmonic_modes_per_cm": {"start": [171, 256, 316, 376, 487, 4346], "top": ["1049i", 173, 359, 482, 642, 1863], "end": [481, 586, 649, 680, 1655, 2158], "H₂ in the gas": [4437]}, "zero_point_energy_to_add_eV": {"barrier": {"H": -0.151, "D": -0.107}, "top_over_H₂_in_the_gas": {"H": -0.06, "D": -0.04}, "reverse_barrier": {"H": -0.167, "D": -0.118}, "reaction_energy": {"H": 0.016, "D": 0.011}}}, "rates": {"about": "Estimates as (kT/h) exp(−barrier/kT), with any zero-point term above, and with no entropy or tunnelling. They are for atoms that already lie as at that end, so the supply of a reactant isn't in them. A barrier under 0.15 eV has none, nor has a path with no top between its ends, or an end that is held or that lies over a dip. The isotope ratio is from the harmonic partition functions of the modes above. An error of 0.1 eV is a factor of 18 at 125 °C, and of 6 at 400 °C.", "forward at 125 °C": {"log10_per_second": {"HSE06": 2.6, "HISS": 1.8, "LC-ωPBE": 2.4, "r²SCAN": 2.6, "r²SCAN+rVV10": 2.6, "RPBE": 2.2}, "spread_in_decades": 0.8, "rate_over_that_with_D_for_every_moving_H": 4.9}, "forward at 400 °C": {"log10_per_second": {"HSE06": 7.0, "HISS": 6.6, "LC-ωPBE": 6.9, "r²SCAN": 7.0, "r²SCAN+rVV10": 7.0, "RPBE": 6.8}, "spread_in_decades": 0.4, "rate_over_that_with_D_for_every_moving_H": 2.9}, "reverse at 125 °C": {"log10_per_second": {"r²SCAN": 6.3, "r²SCAN+rVV10": 6.6, "RPBE": 5.9}, "spread_in_decades": 0.7, "rate_over_that_with_D_for_every_moving_H": 3.3}, "reverse at 400 °C": {"log10_per_second": {"r²SCAN": 9.2, "r²SCAN+rVV10": 9.4, "RPBE": 9.0}, "spread_in_decades": 0.4, "rate_over_that_with_D_for_every_moving_H": 2.0}}, "electrons_in_HSE06": {"gap of Si₀.₇₅Ge₀.₂₅, eV": 0.9, "start": {"iao_charges": {"H236": -0.02, "H237": 0.02, "Si112": -0.08}, "hirshfeld_spins": {"Si112": 0.55}, "localised orbitals over the valence edge of Si₀.₇₅Ge₀.₂₅": [{"eV": -0.25, "spin": "up", "filling": 1.0, "largest_shares": {"Si112": 0.22, "Ge89": 0.04, "Si97": 0.04, "Si119": 0.04}}, {"eV": 1.15, "spin": "down", "filling": 0.0, "largest_shares": {"Si112": 0.36}}]}, "top": {"iao_charges": {"H236": -0.01, "H237": -0.03, "Si112": 0.03}, "hirshfeld_spins": {"H237": 0.41, "Si112": 0.17, "H236": 0.07, "Si119": 0.07}, "localised orbitals over the valence edge of Si₀.₇₅Ge₀.₂₅": [{"eV": -0.6, "spin": "up", "filling": 1.0, "largest_shares": {"H237": 0.13, "H236": 0.06, "Si112": 0.04, "Si119": 0.04}}, {"eV": 1.27, "spin": "down", "filling": 0.0, "largest_shares": {"H237": 0.15, "Si112": 0.05, "H236": 0.04, "Si119": 0.04}}]}, "end": {"iao_charges": {"H236": -0.06, "H237": -0.07, "Si112": 0.05}, "hirshfeld_spins": {"H237": 0.17, "Si118": 0.15, "Si109": 0.15, "Si100": 0.14}, "localised orbitals over the valence edge of Si₀.₇₅Ge₀.₂₅": [{"eV": -0.11, "spin": "up", "filling": 1.0, "largest_shares": {"H237": 0.14, "Si100": 0.13, "Si118": 0.1, "Si109": 0.1}}, {"eV": 0.93, "spin": "down", "filling": 0.0, "largest_shares": {"H237": 0.17, "Si118": 0.13, "Si100": 0.12, "Si109": 0.1}}]}}, "ends_in_HSE06": {"start": [{"atom": "H236", "bonds_angstrom": {"H237": 0.745}}, {"atom": "H237", "bonds_angstrom": {"H236": 0.745}}, {"atom": "Si112", "bonds_angstrom": {"Si109": 2.322, "Si119": 2.332, "Ge101": 2.358}, "bond_angles_degrees": [111.0, 112.5, 113.1]}], "end": [{"atom": "H236", "bonds_angstrom": {"Si112": 1.486}}, {"atom": "H237", "bonds_angstrom": {"Si109": 1.582}}, {"atom": "Si112", "bonds_angstrom": {"H236": 1.486, "Si109": 2.337, "Si119": 2.34, "Ge101": 2.373}, "bond_angles_degrees": [107.5, 107.8, 108.9, 109.3, 111.4, 111.7]}]}, "near_atoms_in_HSE06_angstrom": {"start": {"H237": [0.01, -0.76, 1.04], "H236": [0.36, -0.12, 0.87], "Si112": [1.55, 1.41, -0.78], "O168": [-2.32, -0.11, 0.97], "Si102": [-1.3, -0.69, -2.44], "Si109": [2.78, -0.56, -0.6], "Si111": [-2.84, -0.6, -0.56], "Ge101": [0.04, 1.3, -2.6], "Si118": [1.61, -2.65, -0.52], "O212": [0.76, -3.03, 0.85], "O193": [0.39, 0.43, 3.47], "Si107": [0.2, -2.52, -2.48], "O196": [3.72, -0.25, 0.71], "O231": [-1.54, 3.5, 0.4], "Si135": [-3.29, 0.81, 1.93], "O204": [0.41, -2.26, 3.26], "O211": [-0.55, 3.06, 2.8], "Si164": [0.67, -3.58, 2.37], "Si155": [0.17, -1.01, 4.23], "Si151": [-0.07, 1.95, 3.9], "Si119": [2.88, 3.32, -0.84], "Si157": [-1.88, 3.54, 1.99], "Si100": [4.14, -0.62, -2.56], "Si154": [4.65, 0.57, 1.73], "O222": [3.96, 3.49, 0.4], "Si117": [1.57, 5.23, -0.81], "Si97": [4.15, 3.25, -2.78]}, "top, those over 0.1 Å from the start": {"H237": [0.0, 0.0, 0.0], "H236": [0.49, 1.11, 0.42]}, "end, those over 0.1 Å from the start": {"H237": [1.47, -0.85, 0.57], "H236": [0.58, 1.64, 0.49], "Si112": [1.45, 1.48, -0.7], "Si109": [2.63, -0.52, -0.45], "O212": [0.72, -3.12, 0.8], "O196": [3.82, -0.24, 0.64]}}, "run_times": ["r²SCAN relaxation in our DFT code (235 atoms): 61 s on 16 vCPUs (AMD EPYC).", "r²SCAN single point with a search for lower states in our DFT code, 5 runs (234 to 236 atoms): 123 to 266 s each on 16 vCPUs (AMD EPYC, Intel Xeon).", "sketches of the reaction's routes from a model of springs: 4 s on 2 vCPUs (AMD EPYC).", "searches for saddles and their ends with a learned potential, and not DFT (236 atoms): 105 s on one shared H100.", "r²SCAN single point in our DFT code, 2 runs (236 atoms): 67 to 162 s each on 16 vCPUs (AMD EPYC, Intel Xeon).", "r²SCAN relaxation of a reaction's end in our DFT code, 5 runs (234 to 236 atoms): 126 to 240 s each on 16 vCPUs (AMD EPYC, Intel Xeon).", "r²SCAN elastic band in our DFT code (236 atoms): 1,293 s on 32 vCPUs (AMD EPYC).", "HSE06 relaxation in our DFT code (235 atoms): 268 s on 16 vCPUs (AMD EPYC).", "HSE06 single point with a search for lower states in our DFT code (235 atoms): 37 s on one H200.", "HSE06 relaxation of a reaction's end in our DFT code (236 atoms): 26 s on one H200.", "HSE06 relaxation of a reaction's end in our DFT code (236 atoms): 1,981 s on 16 vCPUs (Intel Xeon Platinum 8259CL).", "HSE06 elastic band in our DFT code (236 atoms): 232 s on one H100.", "HSE06 single point with a search for lower states in our DFT code, 4 runs (234 to 236 atoms): 33 to 38 s each on one H100.", "HSE06 relaxation of a reaction's end in our DFT code (234 atoms): 19 s on one H100.", "HISS single point with a search for lower states in our DFT code, 4 runs (234 to 236 atoms): 48 to 49 s each on one H100.", "HISS single point with a search for lower states in our DFT code (235 atoms): 57 s on one H200.", "RPBE single point with a search for lower states in our DFT code, 5 runs (234 to 236 atoms): 95 to 264 s each on 16 vCPUs (AMD EPYC, Intel Xeon).", "r²SCAN+rVV10 single point with a search for lower states in our DFT code, 5 runs (234 to 236 atoms): 108 to 412 s each on 16 vCPUs (AMD EPYC, Intel Xeon).", "LC-ωPBE single point with a search for lower states in our DFT code, 4 runs (234 to 236 atoms): 73 to 82 s each on one H100.", "LC-ωPBE single point with a search for lower states in our DFT code (235 atoms): 68 s on one H200.", "r²SCAN displacements of hydrogen in our DFT code, 3 runs (236 atoms): 716 to 1,174 s each on 16 vCPUs (Intel Xeon)."]}